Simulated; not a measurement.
{"formula": "In2O3", "space_group": "Ia-3", "property": "a calculation that gave no result", "of": {"calculation": "band gap's change with temperature"}, "method": {"name": "the non-adiabatic theory of Allen, Heine and Cardona, with r²SCAN's electrons and harmonic phonons from displaced atoms in a supercell", "program": "VASP 6.6.1, and our DFT code for the ground state and the response to a field"}, "notes": ["The remaining notes are on the crystal's structure and ground state.", "The gap of an oxide of Zn, Cd, In or tetravalent Sn in r²SCAN is often half the real one."], "structure": {"cell": {"a": 10.158}, "sites": [["In", "8a", 0, 0, 0], ["In", "24d", 0.2839, 0, 0.25], ["O", "48e", 0.0954, 0.1401, 0.6321]], "relaxed_in": "r²SCAN", "starting_structure": "a measured one from the Crystallography Open Database"}, "ground_state": {"method": "r²SCAN", "program": "our DFT code", "energy_above_hull_meV_per_atom": 0, "magnetic_order": "none"}, "notes_on_the_results": {"notes": ["It was stopped before it finished."]}, "run_times": {"this_calculation": ["Our DFT code, r²SCAN single point (40 atoms, 3×3×3 k-mesh): 9 s on 4 vCPUs (AMD EPYC).", "Our DFT code, r²SCAN DFPT permittivity and Born charges with their ground state (40 atoms, 3×3×3 k-mesh, 6×6×6 k-mesh for the field's response in a reduced basis): 7.2 min on 16 vCPUs (Intel Xeon)."]}}